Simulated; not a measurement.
{"formula": "SnTe2", "space_group": "R-3m", "property": "plasma frequency and Fermi velocity", "method": {"name": "r²SCAN+rVV10", "program": "The DFT code and BoltzTraP2 26.3.1", "known_error": "In our tests on 28 metals, its plasma frequencies missed the measured ones by 13% in the median and were mostly too high, most of all in the magnets Fe and FeSn, at 1.7 and 2.6 times the measured."}, "notes": ["BoltzTraP2 interpolated the bands from 338 irreducible k-points. The sums over the Fermi surface are at 300 K, without spin–orbit coupling. The plasma frequency is Drude's, unscreened. All electrons are taken to have one mean free path λ, which isn't calculated. Correlations that make electrons heavier are left out."], "structure": {"cell": {"a": 4.181, "c": 37.547}, "sites": [["Sn", "6c", 0, 0, 0.0811], ["Te", "6c", 0, 0, 0.2061], ["Te", "6c", 0, 0, 0.3679]], "relaxed_in": "r²SCAN+rVV10", "starting_structure": "a calculated one from the Open Quantum Materials Database"}, "values": {"plasma_frequency_eV": 2.72, "rms_fermi_velocity_1e5_m_per_s": 5.41, "resistivity_times_mean_free_path_1e-16_ohm_m2": 37.2, "lowest_plasma_frequency_eV": 2.48, "highest_plasma_frequency_eV": 3.15, "resistivity_times_mean_free_path_along_best_axis_1e-16_ohm_m2": 28.4, "resistivity_times_mean_free_path_along_worst_axis_1e-16_ohm_m2": 44.1}, "ground_state": {"method": "r²SCAN+rVV10", "program": "dft", "energy_above_hull_meV_per_atom": 49, "magnetic_order": "none"}, "notes_on_the_results": {"notes": ["The plasma frequency is 2.48 eV in the ab plane and 3.15 along c, with a root mean square of 2.72. On their own k-mesh, these sums have 0.31 states per eV and atom at the Fermi level.", "The resistivity times λ is 44.1 × 10⁻¹⁶ Ω m² in the ab plane and 28.4 along c, with a harmonic mean of 37.2.", "The remaining notes are on the crystal's structure and ground state.", "Another structure of this formula, one built by analogy with a form of SnS₂, in space group P6_3mc, lies 6 meV per atom below the crystal."]}, "run_times": {"this_property": ["r²SCAN+rVV10 single point with band energies (6 atoms, 338 k-points, bands at 49 k-points): 24 s on 4 vCPUs (Intel Xeon).", "r²SCAN+rVV10 single point with band energies, 4 runs (6 atoms, 338 k-points): from 13 s (bands at 130 k-points) to 22 s (bands at 320 k-points) on 16 vCPUs (Intel Xeon), summing to 70 s.", "BoltzTraP2, band interpolation and Boltzmann transport, 3 runs (6 atoms, 5 bands): from 4 s (49 irreducible k-points) to 5 s (130 irreducible k-points) on 4 vCPUs (AMD EPYC), summing to 13 s.", "Together these used 21 vCPU-minutes."]}}